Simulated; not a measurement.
{"formula": "Ca2TmBiO6", "space_group": "R3", "property": "effective masses", "method": {"name": "r²SCAN without spin–orbit coupling or phonons, as the bare bands' conductivity masses, averaged over each edge's carriers at 300 K", "program": "Our DFT code and BoltzTraP2 26.3.1"}, "notes": ["A carrier's mass is the harmonic mean over directions.", "The distance to the next band is the least at one k-point, among the states within 0.1 eV of the edge.", "Real 4f levels, which are left out, can lie within the gap, and then take the place of a band edge.", "Coordinates of k are in the reciprocal axes of the conventional cell.", "The remaining notes are on the crystal's structure and ground state.", "Tm is calculated as trivalent, with its 4f electrons held in the core, so their moment and levels are left out. Its PAW file is pslibrary's, regenerated with an added f projector that was set by agreement with VASP.", "Tm's empty 4f level may really lie below the conduction band, and narrow the gap.", "The gap in r²SCAN is usually too narrow, unless a real 4f level lies inside it.", "The ground state's values with spin–orbit coupling are our DFT code's without it, plus the changes that VASP finds in r²SCAN, since our DFT code can't add it with our PAW files that hold 4f electrons in the core."], "caution": "Some of these results are doubtful; see the notes after them.", "values": {"electron_mass_mₑ": 0.67, "electron_masses_by_direction_mₑ": {"in the ab plane": 0.69, "along c": 0.62}, "electron_density_of_states_mass_mₑ": 0.63, "effective_density_of_conduction_states_at_300_K_per_cm3": 1.3e+19, "conduction_bottom_at": "Γ", "distance_to_the_next_conduction_band_eV": 3.72, "hole_mass_mₑ": 5.9, "hole_masses_by_direction_mₑ": {"in the ab plane": 5.7, "along c": 6.4}, "hole_density_of_states_mass_mₑ": 12, "effective_density_of_valence_states_at_300_K_per_cm3": 9.9e+20, "valence_top_at": "zone-boundary point k = (0.5, 0, 0.5)", "distance_to_the_next_valence_band_eV": 0.0}, "structure": {"cell": {"a": 5.74, "c": 14.676}, "sites": [["Ca", "3a", 0, 0, 0], ["Ca", "3a", 0, 0, 0.4988], ["Tm", "3a", 0, 0, 0.2223], ["Bi", "3a", 0, 0, 0.7176], ["O", "9b", 0.0644, 0.3437, 0.7884], ["O", "9b", 0.0701, 0.7077, 0.2915]], "relaxed_in": "r²SCAN", "starting_structure": "a calculated one from the Alexandria database"}, "ground_state": {"method": "r²SCAN", "program": "our DFT code", "energy_above_hull_meV_per_atom": 0, "magnetic_order_without_4f_moments": "none"}, "notes_on_the_results": {"on_the_method": {"known_error": "We have no test on bands as narrow as its holes', whose masses depend strongly on the functional, and whose real carriers often hop as small polarons."}}, "run_times": {"this_property": ["Our DFT code, r²SCAN single point with band energies (10 atoms, 4×4×4 k-mesh, bands at 60 k-points): 20 s on 4 vCPUs (Intel Xeon).", "Our DFT code, r²SCAN single point with band energies, 4 runs (10 atoms, 4×4×4 k-mesh): from 11 s (bands at 295 k-points) to 23 s (bands at 320 k-points) on 16 vCPUs (Intel Xeon), summing to 57 s.", "BoltzTraP2, band interpolation and Boltzmann transport (10 atoms, 7 bands, 481 irreducible k-points): 12 s on 4 vCPUs (AMD EPYC).", "Together these used 17 vCPU-minutes."]}}